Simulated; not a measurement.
{"formula": "Ca2Cu6Sb5", "space_group": "I4/mmm", "property": "Bader charges", "method": {"name": "r²SCAN, with Bader's analysis of the density", "program": "our DFT code", "known_error": "In our tests on over 100 crystals, our DFT code's and VASP's mean charges of an element differed by 0.01 e in the median, and by about 0.3 e at most, in perchlorates, where our DFT code's match a calculation with all the electrons."}, "notes": ["Sites are numbered by element in the order of the structure's list, and are given only where an element's atoms differ by 0.05 e or more.", "A Bader charge is not an oxidation state: in a salt it's usually smaller, and in an alloy it also counts how the atoms share the space.", "Our own script averages the atoms' charges, and gives any maximum of the density on a bond between two like atoms of a non-metal or metalloid to those atoms.", "Electrons between the atoms, as in an electride, count as an atom's unless the density has a maximum there.", "The values leave out spin–orbit coupling."], "structure": {"cell": {"a": 4.426, "c": 27.895}, "sites": [["Ca", "4e", 0, 0, 0.1439], ["Cu", "4d", 0, 0.5, 0.25], ["Cu", "8g", 0, 0.5, 0.0506], ["Sb", "2a", 0, 0, 0], ["Sb", "4e", 0, 0, 0.2989], ["Sb", "4e", 0, 0, 0.4012]], "relaxed_in": "r²SCAN", "starting_structure": "a calculated one from the Open Quantum Materials Database"}, "values": {"mean_charges_e": {"Ca": 1.45, "Cu": 0.0, "Sb": -0.58}, "charges_of_unlike_sites_e": {"Sb1": -0.33, "Sb2": -0.62, "Sb3": -0.66}, "mean_basin_volumes_Å3": {"Ca": 15.4, "Cu": 15.9, "Sb": 29.4}}, "ground_state": {"method": "r²SCAN", "program": "our DFT code", "energy_above_hull_meV_per_atom": 105, "magnetic_order": "none"}, "run_times": {"this_property": ["Our DFT code, r²SCAN single point with Bader charges (13 atoms, 324 k-points): 42 s on 4 vCPUs (Intel Xeon)."]}}